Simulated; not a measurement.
{"fragment": "I", "formula": "I", "covered_by": "I*, 10 in the cell, or 6.3 a nm²", "face": "PtSi(011)", "about": "Part of a network of reactions for the thermal atomic layer deposition of PtSi on itself. The slab was cut from the crystal at rev-vdW-DF2's lattice (a = 5.657, b = 3.626, c = 5.967 Å), and is 8.2 Å thick, with its lowest 50% of atoms held and Si outermost. In rev-vdW-DF2 it had the lowest surface energy of 37 endings of 9 low-index faces that aren't polar, each in its smallest cell, at chemical potentials midway between those of the film's equilibria with its two neighbouring solids. In rev-vdW-DF2's tests of this slab with Cl, CO and an adatom, a finer k-mesh than the energies' moved an energy of adsorption by up to 0.02 eV (1.4%), and more held layers by 0.11 eV (9.7%), where the percentages are of those energies' mean size.", "method": "Plane-wave PAW DFT in our DFT code. rev-vdW-DF2 made the structures and vibrations, from starts that learned potentials proposed, and r²SCAN+rVV10, optB88-vdW and RPBE are single points on those structures. optB88-vdW is close kin to rev-vdW-DF2, so their agreement shows little. RPBE has no dispersion, so it binds large fragments too weakly, to the slab and to each other. A star marks what is adsorbed. Energies are electronic, with no zero-point energy unless they say so. PET-MAD ran with D3 dispersion. The slab is Pt48Si48, with its lowest 48 atoms held, in a cell of 1.58 nm² by 25 Å, with a dipole correction. Its k-mesh is 2×2 shifted for structures and 2×2 shifted for energies, which are extrapolated from a Gaussian smearing of 0.2 eV. Each energy had a search for lower electronic states. rev-vdW-DF2's also tested for a magnet, and the other methods have spin only where it found one. In a bond or a structure the slab's atoms are marked (s) and the layer's (l), and z is from the slab's highest atom under the layer alone. Atoms count as bonded within 1.22 times the sum of their covalent radii plus 0.1 Å, and hollows of different stacking aren't told apart. Wavenumbers are with the slab held still, so by the reduced mass the stretch of a bond to one of its atoms is too low, by up to about half where that atom is much the lighter. The layer is held still too, so the stretch of a heavy atom's bond to one of its light atoms can be several times too low. The layer's copies are spectators, and whatever the equation names is added to them. Every structure has that same count, which stay whole on the slab but are arranged anew, and its energy is taken against the layer alone, as its own search arranged it, which needn't be the lowest way. What is added can squeeze the spectators into the rest of a small cell, which can cost more than on a wide face at this coverage. Only a metal atom that is added, bare or in a complex, may bond to spectators, and not if one of its ligands is their like. Any other bond to one counts as another species, and so as another step. Whether such a layer would form, or last at a process's temperature, isn't tested here.", "the_layer_alone_in_rev-vdW-DF2": {"copies_by_their_bonds": {"I to 1 Si": 8, "I to 2 Pt and 1 Si": 2}}, "known_errors": ["Against 9 binding energies of H, O and small molecules on Ru, Rh and Ir, derived from measurements, the mean absolute error was 0.33 eV (29% of the mean size) in rev-vdW-DF2, 0.49 (43%) in r²SCAN+rVV10, 0.33 (29%) in optB88-vdW and 0.29 (25%) in RPBE. In rev-vdW-DF2, all of them were too strong. RPBE's error is mostly that of NH₃ and two alkanes, which it binds too weakly or not at all. In rev-vdW-DF2, 7 differences between them of over 0.2 eV (0.61 on average) were 25% off, and 100% had the right sign. So rev-vdW-DF2 missed our pass mark (0.2 eV and 25%, with differences under 50% off and 85% right in sign). Trends between faces are barely tested. No measured case had a halogen, a precursor or a large ligand, or was on Mo or a compound.", "That check is of clean faces. Among spectators only two values were checked, water's binding among O on Ru and CO's barrier to burning among O on Rh (with 0.44 of a layer, against the measured 0.5), and the mean absolute error was 0.18 eV (20% of the mean size) in rev-vdW-DF2, 0.33 (37%) in r²SCAN+rVV10, 0.18 (21%) in optB88-vdW and 0.27 (30%) in RPBE. These are too few for a pass.", "A lower arrangement may exist. A fragment that is no step's reactant has seldom had such a start.", "Of 161 random states and tops on covered faces, a search twice as long from another seed found one lower by over 0.1 eV for 29 (18%), by 1.12 eV at most, and only a higher one for 25. It found one for 1 of the 2 that had none.", "In 14 random cases with no spin in the narrower cells, VASP's r²SCAN+rVV10 gave the saddles' heights over their two ends within 0.008 eV of this program's on average (1.0% of their mean size), and 0.04 eV at worst."], "search": "The learned potential PET-MAD relaxed 116 starts, and then 64 changes to the lowest. Some were set aside, as it bonded to a spectator (4 starts); two spectators came within bonding distance (1 start). Another learned potential relaxed the lowest again. DFT relaxed 5 of the proposed structures.", "reaction": "I(g) → I*", "its_energy_eV": {"covered": {"rev-vdW-DF2": -1.42, "r²SCAN+rVV10": -1.37, "optB88-vdW": -1.4, "RPBE": -0.38, "range": "1.04 eV, 91% of their mean size (0.05 eV without RPBE)", "signs": "agree"}, "clean": {"rev-vdW-DF2": -2.73, "r²SCAN+rVV10": -2.89, "optB88-vdW": -2.72, "RPBE": -2.31}}, "rise_from_the_clean_face_eV": {"rev-vdW-DF2": 1.31, "r²SCAN+rVV10": 1.51, "optB88-vdW": 1.33, "RPBE": 1.94, "range": "0.63 eV, 41% of their mean size (0.20 eV without RPBE)", "signs": "agree"}, "in_rev-vdW-DF2": {"bonded": "I to 2 Pt and 1 Si", "bonded_on_the_clean_face": "I to 1 Si", "bonds_to_the_slab_Å": {"I1–Si(s)": [2.66], "I1–Pt(s)": [2.79, 3.01]}, "bader_charge_e": -0.14, "work_function_eV": {"the_layer_alone": 4.95, "with_it": 4.92}, "wavenumbers_cm-1": "78 98 124", "to_the_nearest_spectators_Å": ["I1–I(l) 3.64", "I1–I(l) 3.76", "I1–I(l) 3.83"], "structure_Å": "I1 0.00 0.00 1.07; Pt(s) -0.85 -1.38 -1.46; Pt(s) 0.73 1.24 -1.32; Si(s) 2.06 -1.29 0.00; I(l) -3.06 1.70 2.05; I(l) -1.18 -3.40 2.17; I(l) 2.84 2.33 2.17"}, "notes_on_the_results": {"doubts": ["I*, with the layer, moves an atom of the slab by about 0.82 Å, so it doesn't simply lie on the face as that was cut."]}, "run_times": ["a search for a fragment's layers with the learned potential PET-MAD (116 atoms): 3,617 s on 16 vCPUs (AMD EPYC).", "anneals by molecular dynamics, and relaxations with a learned potential, and not DFT (106 atoms): 83 s on one shared H100.", "relaxations with a learned potential, and not DFT, 2 runs (106 to 107 atoms): 2 s each on one shared H100.", "rev-vdW-DF2 relaxation of a slab in our DFT code, 10 runs (106 to 107 atoms): 125 to 389 s each on 16 vCPUs (AMD EPYC, Intel Xeon).", "rev-vdW-DF2 single point on a slab in our DFT code, with a search for lower electronic states, 4 runs (106 to 107 atoms): 55 to 447 s each on 16 vCPUs (AMD EPYC).", "a search for a fragment's poses with the learned potential PET-MAD (97 atoms): 67 s on 16 vCPUs (AMD EPYC).", "a search for a fragment's poses among spectators with the learned potential PET-MAD (107 atoms): 557 s on 16 vCPUs (Intel Xeon).", "r²SCAN+rVV10 single point on a slab in our DFT code, with a search for lower electronic states, 2 runs (106 to 107 atoms): 187 to 303 s each on 16 vCPUs (AMD EPYC).", "optB88-vdW single point on a slab in our DFT code, with a search for lower electronic states, 2 runs (106 to 107 atoms): 67 to 174 s each on 16 vCPUs (Intel Xeon).", "RPBE single point on a slab in our DFT code, with a search for lower electronic states, 2 runs (106 to 107 atoms): 63 to 132 s each on 16 vCPUs (AMD EPYC, Intel Xeon).", "rev-vdW-DF2 force constants of an adsorbate by finite differences in our DFT code (107 atoms): 208 s on 16 vCPUs (Intel Xeon)."]}